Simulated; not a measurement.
{"formula": "Zr2CoRh", "space_group": "P2_1/m", "property": "a calculation that gave no result", "of": {"calculation": "a calculation of field gradients", "settings": {"element": "Co", "spin_orbit": false}}, "method": {"name": "a calculation of field gradients, for the crystal as relaxed in r²SCAN", "program": "dft"}, "notes": ["The remaining notes are on the crystal's structure and ground state.", "r²SCAN puts the magnetic metals Cr, Fe and Co too low in energy beside many of their compounds, so one that has been made can seem unstable, most of all where that element is among its competing phases.", "r²SCAN can give a metal moments that are too large, or that the real one lacks, and can choose the wrong order."], "structure": {"cell": {"a": 5.223, "b": 4.331, "c": 6.076, "beta": 91.88}, "sites": [["Zr", "2e", 0.1397, 0.25, 0.31], ["Zr", "2e", 0.3547, 0.25, 0.8333], ["Co", "2e", 0.8364, 0.25, 0.9552], ["Rh", "2e", 0.671, 0.25, 0.4533]], "relaxed_in": "r²SCAN", "starting_structure": "a calculated one from the Open Quantum Materials Database"}, "ground_state": {"method": "r²SCAN", "program": "dft", "energy_above_hull_meV_per_atom": 69, "magnetic_order": "antiferromagnetic"}, "notes_on_the_results": {"notes": ["The electrons settled in another state when they were calculated again."]}, "run_times": {"this_calculation": ["r²SCAN single point with electric field gradients, 3 runs (16 atoms, 672 k-points, spin-polarised): 1.7 to 5.9 min each on 16 vCPUs (AMD EPYC), summing to 10 min."]}}